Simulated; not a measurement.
{"property": "XPS core-level shifts at a defect", "host": "silicon", "formula": "Si", "space_group": "Fd-3m", "defect": "C on a site of Si next to an interstitial H", "symbol": "C_Si–H_i(+1)", "charge": 1, "series": ["Core-level shifts of the host's atoms around a guest on a site of Si next to an interstitial H in silicon"], "method": "Every value is calculated by DFT, and not measured, in the plane-wave PAW program VASP 6.6.1. The cell has 216 sites, on a lattice from r²SCAN in our DFT code, with one mean-value k-point, a cutoff of 410 eV and the PAW files C, H and Si_GW. The start is the lowest state of this charge in an earlier search of many sites, shapes and spins, in r²SCAN and HSE06. Its relaxation is in the meta-GGA r²SCAN, as a closed shell. That state's bonds, charges and core levels are used to choose at most three atoms, within 5.5 Å of the defect. On that structure, r²SCAN, the screened hybrid HSE06 and the GGA PBEsol give each one's binding energy as the difference of two total energies (ΔSCF), without and with a whole core hole. Its electron leaves the cell, the valence electrons relax, and the atoms and the other core electrons are held. The hole has no spin, and there is no spin–orbit coupling. Such an energy holds a constant of the PAW file, so only its shift is given, from a reference in the same supercell. Our own code aligns each cell with the perfect one by its far atoms' core levels, and takes out the potential of a charged defect's images, as Kumagai and Oba's point charges (Phys. Rev. B 89, 195205) in the crystal's calculated static permittivity. The warm-ups start from neutral atoms' density, which in a charged cell draws a harmless warning from VASP's mixer (BRMIX).", "definitions": "A positive shift is to a higher binding energy. It's that between two peaks of one sample, with one Fermi level, in the limit of few defects. A defect that moves the Fermi level also moves all the peaks together, which isn't counted. A charged defect's own potential is counted, with no screening by free carriers or by a nearby defect of the other sign. The initial-state part is from the Kohn–Sham core level in the ground state, and the screening part is the rest, which is negative where the electrons screen the hole better than at the reference. The final state is the one that an SCF with a closed shell reached, and there are no satellites, widths or intensities. Few atoms lie beside a dilute defect, so a shift doesn't show that its peak could be seen. A small v is a vacancy.", "lab_check": "This method missed its lab check, whose mark was a mean miss of 25%. On 36 shifts of a host's atom with one or two known bonds changed, r²SCAN's mean miss was 0.63 eV, or 56% of the measured shifts' mean size (59% in HSE06 and 52% in PBEsol). Of the 34 that were measured at 0.3 eV or more, it gave 33 the right sign and 1 almost no shift, but it gave the smaller shift of Si–H in silicon the wrong sign. All are lines of O, C, Si, Ge or As, so no metal's line was checked, and none was measured at a lone defect in a bulk crystal. They are of the same bond at a surface, at an interface or in a film, where its strain, screening and charge differ. Our shift was too large in 13 of the 14 where our defect was charged (mostly O–H), and too small in 15 of the 22 where it was neutral. On 6 shifts between two forms of a guest, mostly in heavily doped or implanted samples, r²SCAN's mean miss was 2.55 eV (89%), with every sign right. Most of that miss is from two shifts in SiO₂ between forms of opposite charge, which it made about 2.5 times too large.", "known_error": "In our tests in r²SCAN, a cell about twice as large moved 35 shifts at 16 charged defects by a mean 0.02 eV (1.5% of their mean size) and at most 0.08, and 12 shifts at 6 neutral ones by a mean 0.04 eV (6%) and at most 0.15, at a deep defect in silicon. A cutoff of 600 eV with harder PAW files for the light elements moved 20 shifts by a mean 0.01 eV (0.7%). Like atoms' core levels in the perfect cells differ by up to 0.04 eV, and mostly by under 0.01, so a shift of under 0.1 eV means little. Searching 61 defects again, with three times the random moves, found a lower state at 7 of their 183 stable charges (4%).", "notes": ["H has no core level.", "With one k-point, atoms that should be alike beside a deep defect in silicon can differ in their places and shifts, and the most shifted of them is the one given. ", "In our tests on a few gas molecules, the frozen core of this PAW file for Si made Si 2p shifts about 10% larger than all-electron ΔSCF's in PySCF with bonds to F or Cl, and about 20% with bonds to O."], "lines": [{"line": "C 1s", "atom": "C1", "which": "the defect's own C", "neighbours_in_r²SCAN": "1 H at 1.12 Å and 3 Si at 1.98 Å", "against": "the line of C_Si(0) in the same crystal", "no_value": {"r²SCAN": "With the core hole, the far atoms feel about half of the usual charge or less, by a rough test of ours. So unless a filled defect level is only polarised, the valence band may have given the defect much of an electron, leaving a hole spread over the cell, whose energy this cell can't give."}}, {"line": "Si 2p", "atom": "Si4", "which": "the Si whose bonds the defect changes most, or one of several such, which is on or near a site of its own, 2.0 Å from the nearest part of the defect", "neighbours_in_r²SCAN": "1 C at 1.98 Å and 3 Si at 2.36 to 2.41 Å", "against": "the line of Si in the perfect crystal", "note": "With the hole the lowest empty level lies only 0.20 eV in PBEsol above the highest filled one, at this k-point. So some charge may have fallen towards that hole, or another final state may lie close by, and this shift is less sure.", "shift_eV": {"r²SCAN": 0.8, "HSE06": 0.82, "PBEsol": 0.73}, "agreement_between_methods": "The three methods agree on the sign. They span 0.09 eV, or 11% of their mean size.", "parts_in_r²SCAN_eV": {"initial_state": 0.75, "screening": 0.05}, "alignment_and_images_included_in_r²SCAN_eV": 0.18, "reference_sites_in_r²SCAN": [{"neighbours": "4 Si at 2.36 Å"}]}, {"line": "Si 2p", "atom": "Si6", "which": "of the Si at and around the defect, the one with the largest initial-state shift, which is on or near a site of its own, 2.2 Å from the nearest part of the defect", "neighbours_in_r²SCAN": "3 Si at 2.31 Å", "against": "the line of Si in the perfect crystal", "no_value": {"r²SCAN": "With the core hole, holes spilt into the valence band."}}], "structure_in_r²SCAN": {"shape": "One C lies 0.38 Å from a 4-fold site of Si, with 1 H at 1.12 Å and 3 Si at 1.98 Å. One H lies between the sites, with 1 C at 1.12 Å and 4 Si at 2.16 to 2.49 Å. Those two atoms are 1.12 Å apart.", "largest_force_eV_per_Å": 0.03, "triplet_above_the_closed_shell_at_this_structure_and_k_point_eV": 0.28, "nearest_and_most_shifted_atoms": {"columns": "atom, x, y and z (Å from the defect's middle), and initial-state shift (eV; C 1s and Si 2p) from its own site in the perfect crystal, or for one of the defect's own atoms from its reference", "rows": ["C1 -0.322 0.325 0.322 -0.10", "H2 0.322 -0.324 -0.322 –", "Si3 1.002 1.369 1.368 +0.75", "Si4 -1.368 1.369 -1.002 +0.75", "Si5 -1.367 -1.000 1.367 +0.74", "Si6 1.573 -1.567 -1.573 +1.12", "Si7 2.673 -2.672 0.128 +0.46", "Si8 -0.128 -2.672 -2.673 +0.46", "Si9 2.676 0.133 -2.676 +0.46", "Si10 -2.824 0.148 2.824 +0.14", "Si11 -2.826 2.829 0.144 +0.14", "Si12 -0.145 2.829 2.826 +0.14", "Si13 2.516 0.108 2.753 +0.31", "Si14 -2.753 0.108 -2.516 +0.31", "Si15 -2.754 -2.513 0.107 +0.31", "Si16 -0.107 -2.513 2.754 +0.31", "Si17 4.023 -1.296 -4.023 +0.39"]}, "references": {"C_Si(0)": "One C lies on a 4-fold site of Si, with 4 Si at 2.01 to 2.02 Å."}, "primitive_cell_Å": ["0.0000 2.7221 -2.7221", "-2.7221 -2.7221 0.0000", "0.0000 2.7221 2.7221"], "supercell_matrix": [[-3, -6, -3], [-3, 0, 3], [-3, 0, -3]], "nearest_image_Å": 16.3}, "run_times": ["r²SCAN relaxation in VASP, with core levels and a triplet's single point (217 atoms): 4,838 s on 16 vCPUs (AMD EPYC).", "r²SCAN relaxation of the perfect cell in VASP, with core levels and Bader charges (216 atoms): 645 s on 16 vCPUs (AMD EPYC).", "r²SCAN relaxation in VASP, with core levels, a triplet's single point and Bader charges (216 atoms): 1,351 s on 16 vCPUs (AMD EPYC).", "r²SCAN single point in VASP, and its Bader charges in critic2 (216 atoms): 600 s on 16 vCPUs (AMD EPYC).", "r²SCAN single points without a core hole and with each, in VASP, from a semilocal warm-up, 3 runs (216 to 217 atoms): 972 to 7,944 s each on 16 vCPUs (AMD EPYC).", "HSE06 single point without a core hole, in VASP, from a semilocal warm-up, 2 runs (216 to 217 atoms): 1,399 to 1,862 s each on 16 vCPUs (AMD EPYC).", "HSE06 single point with a core hole, in VASP, from a semilocal warm-up, 2 runs (216 to 217 atoms): 1,426 to 1,626 s each on 16 vCPUs (AMD EPYC).", "PBEsol single points without a core hole and with each, in VASP, from a semilocal warm-up, 2 runs (216 to 217 atoms): 415 to 642 s each on 16 vCPUs (AMD EPYC, Intel Xeon).", "PBEsol single point without a core hole, in VASP, from a semilocal warm-up (216 atoms): 205 s on 16 vCPUs (AMD EPYC)."]}